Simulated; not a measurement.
{"formula": "Cu2ZnGeS4", "space_group": "Pmn2_1", "property": "electric field gradients and quadrupole couplings", "method": {"name": "r²SCAN", "program": "dft", "known_error": "In our tests on 74 crystals, 83 quadrupole couplings of various elements lay typically 10% from the measured ones, and within 25% four times in five, though small ones can be far off."}, "notes": ["The gradients are for atoms at rest. Vzz is the tensor's principal value of largest size. A coupling is the size of eQVzz/h, for the isotope's tabulated quadrupole moment Q (Stone, IAEA, INDC(NDS)-0833, 2021). A site's number counts its element's sites in the structure's order.", "The remaining notes are on the crystal's structure and ground state.", "A real form can lie above another if it is made at high pressure or temperature. DFT can also misrank two forms, as r²SCAN puts rutile above anatase, and hcp Co above bcc.", "r²SCAN puts Cu's and Ag's filled d levels too high, so such a compound's gap is typically 0.6 to 1.1 eV too narrow, and can close."], "caution": "The crystal's structure or ground state is in some doubt; see the notes after the results.", "structure": {"cell": {"a": 7.414, "b": 6.48, "c": 6.171}, "sites": [["Cu", "4b", 0.2493, 0.1699, 0], ["Zn", "2a", 0, 0.3437, 0.4921], ["Ge", "2a", 0, 0.6671, 0.9923], ["S", "2a", 0, 0.3409, 0.872], ["S", "2a", 0, 0.6781, 0.3569], ["S", "4b", 0.244, 0.8378, 0.8684]], "relaxed_in": "r²SCAN", "starting_structure": "a calculated one from the Materials Project"}, "values": {"sites": {"Cu": {"Vzz_1e21_V_per_m2": -1.74, "asymmetry": 0.71, "Vzz_axis": "at 49° to its shortest bond (to S)", "isotope": "63Cu", "quadrupole_coupling_size_MHz": 9.27, "highest_NQR_line_MHz": 5.01}, "Zn": {"Vzz_1e21_V_per_m2": 1.11, "asymmetry": 0.43, "isotope": "67Zn", "quadrupole_coupling_size_MHz": 3.28, "highest_NQR_line_MHz": 0.951}, "Ge": {"Vzz_1e21_V_per_m2": 0.82, "asymmetry": 0.06, "isotope": "73Ge", "quadrupole_coupling_size_MHz": 3.88, "highest_NQR_line_MHz": 0.647}, "S1": {"Vzz_1e21_V_per_m2": 12.3, "asymmetry": 0.48, "isotope": "33S", "quadrupole_coupling_size_MHz": 20.6, "highest_NQR_line_MHz": 10.7}, "S2": {"Vzz_1e21_V_per_m2": 13.1, "asymmetry": 0.34, "isotope": "33S", "quadrupole_coupling_size_MHz": 21.9, "highest_NQR_line_MHz": 11.2}, "S3": {"Vzz_1e21_V_per_m2": 11.8, "asymmetry": 0.28, "isotope": "33S", "quadrupole_coupling_size_MHz": 19.8, "highest_NQR_line_MHz": 10.0}}}, "ground_state": {"method": "r²SCAN", "program": "dft", "energy_above_hull_meV_per_atom": 6, "magnetic_order": "none"}, "notes_on_the_results": {"notes": ["By Löwdin's projections, Cu's d orbitals hold 9.80 electrons, and dxy + dx²−y² − (dxz + dyz)/2 − dz² is −0.02, with z along the axis of Vzz. These counts move charge from anions to cations, so they compare only between sites with like neighbours, and to about 0.03 electron. A positive imbalance makes Vzz more positive, but uneven p orbitals, which aren't counted, often outweigh it.", "The remaining notes are on the crystal's structure and ground state.", "The crystal lies 6 meV per atom above another structure of this formula, one from our own calculations in space group I-4."]}, "run_times": {"this_property": ["r²SCAN single point with electric field gradients (16 atoms, 150 k-points): 51 s on 4 vCPUs (AMD EPYC).", "r²SCAN single point (16 atoms, 150 k-points): 27 s on 4 vCPUs (AMD EPYC).", "Together these used 5.2 vCPU-minutes."]}}